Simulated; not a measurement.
{"conductor": "Al3Sc (L12)", "space_group": "Pm-3m (221)", "shape": "a free-standing wire along [111]", "atoms_in_the_bare_cut's_repeat": "Al21Sc7", "nominal_diameter_nm_at_r²SCAN's_lattice": 0.93, "series": ["The wires of Al3Sc (L12) along [111]"], "about": "The ballistic conductance counts the channels that are open along the current, with the atoms at rest. It's the most that this perfect periodic structure could pass, with ideal contacts, and isn't a resistivity: a real line conducts far less once it's longer than a mean free path, and roughness can scatter its surface's states most.", "method": "Plane-wave PAW DFT in VASP, in r²SCAN, PBEsol and RPBE, at 450 eV, with the datasets Al and Sc_sv, about 11 Å of vacuum and no dipole correction. The structure is r²SCAN's, and in PBEsol and RPBE it's scaled evenly to that method's own bulk volume, without being relaxed again. The self-consistent run, which gives the work function, has a Gaussian smearing of 0.06 eV, and k-points that span 60 Å or more. In its fixed potential we took the bands and their slopes at 27 k-points in r²SCAN, on a mesh that is 3 times as fine near the Fermi level. Our own script then continued each level linearly across its cell of that mesh, found the chemical potential at 300 K, and averaged the number of open channels over the electrons' energies. The bulk's values are calculated likewise, along the same direction. The nominal diameter and cross-section are those of a cylinder that holds the conductor's atoms at the bulk's mean volume for an atom. The excess energy is at 0 K, over as much of the bulk crystal as its atoms make. 1 fΩ m² is 10⁻¹⁵ Ω m², and one quantum is 77.5 µS.", "structure_found_by": "Of the round cuts of about this diameter through the crystal, we took the one that breaks the fewest bonds for its girth and keeps near the formula, by a count of bonds and not by DFT. It keeps r²SCAN's bulk lattice along its axis, in the shortest repeat. PBEsol relaxed all its atoms, both as cut and from a shaken start with no symmetry. The shaken one ended no lower, to within 9 meV, so r²SCAN then relaxed the other. Longer repeats and other packings weren't searched, so it needn't be the lowest form, and a real wire might reconstruct or break up. r²SCAN's relaxation has 0.1 eV of smearing, and k-points that span 40 Å or more. With those it also tried a start with parallel moments and one with mixed signs. No moment of 0.1 μB stayed that lowers the cell by 3 meV. r²SCAN's final run at that structure had no spin and a conductance along [111] of 0.267 per fΩ m². Another start ended 4 meV lower, with a largest moment of 0.05 μB and a conductance along [111] of 0.236 per fΩ m². On k-points that span 150 Å, a new start gained 7.3 meV at best. We then relaxed it once more, from that other start, with those k-points and the final run's smearing, and with each stage taking the last one's density. It then lay 8 meV below the first of those two states. The results are all at this last structure, where the other methods have no spin, unless a start from r²SCAN's moments, scaled up, ended over 3 meV lower, and a gain of under 30 meV held on denser k-points. Another magnetic order may be lower still.", "tests": "Our sums gave free electrons' exact conductance within 1% in one, two and three dimensions, but they can miscount at a node or a small gap, usually upwards, unless the mesh there is very fine. Several metals' bulk conductances are within about 1% of those that a second code, our DFT code, gave by another method, and CoSi's and CuAl2's within 3%. A finer mesh moved most tested bulks' by at most about 1%. In six wires, of Cu, Ru, Mo, NiAl, CoSi and NbAs, a cutoff of 600 eV, 5 Å more vacuum or denser k-points in the self-consistent run moved r²SCAN's conductance by at most 1.3%, its excess energy by 0.2% and its work function by 0.09 eV (2%). Two other settings matter more. ", "lab_check": "The conductance hasn't been checked against measurements. The work functions missed our check, on 24 clean faces of ten elements, in films of 1.5 nm or more, against Derry, Kern and Worth's recommended values (as arXiv:1902.07811 quotes them). On average r²SCAN's were 0.28 eV (5.9%) off, PBEsol's 0.20 eV (4.2%) and RPBE's 0.41 eV (8.7%), mostly too low, where our mark was 5%. Their changes between faces were 38 to 43% off, against a mark of 35%, though about 89% had the right sign.", "doubts": ["Some of these results are doubtful; see the notes after them."], "results": {"r²SCAN": {"ballistic_conductance_along": {"[111]": {"in_quanta_of_2e2_over_h": 2.04, "per_area_of_the_cross_section_per_fOhm_m2": 0.234, "the_bulk's_per_fOhm_m2": 0.546, "over_the_bulk's": 0.429, "quanta_with_the_chemical_potential_shifted_by_eV": {"-0.2": 3.45, "-0.1": 1.65, "+0.1": 1.69, "+0.2": 2.46}, "percent_in_the_up_spin": 48, "conductivity_over_the_bulk's_if_all_states_had_one_lifetime": 0.13}}, "density_of_states_at_the_chemical_potential_per_eV_and_atom_of_the_conductor": 0.456, "the_bulk's_density_of_states": 0.291, "work_function_eV": 3.8, "excess_energy_eV_per_atom": 0.777, "excess_energy_per_nominal_surface_J_m2": 1.69, "moments_in_the_atoms'_spheres_muB": {"least": -0.01, "most": 0.05, "sum": 0.19}}, "PBEsol": {"lengths_scaled_by": 0.9967, "ballistic_conductance_along": {"[111]": {"in_quanta_of_2e2_over_h": 2.28, "per_area_of_the_cross_section_per_fOhm_m2": 0.264, "the_bulk's_per_fOhm_m2": 0.55, "over_the_bulk's": 0.48, "quanta_with_the_chemical_potential_shifted_by_eV": {"-0.2": 3.7, "-0.1": 1.52, "+0.1": 1.48, "+0.2": 2.82}, "conductivity_over_the_bulk's_if_all_states_had_one_lifetime": 0.136}}, "density_of_states_at_the_chemical_potential_per_eV_and_atom_of_the_conductor": 0.653, "the_bulk's_density_of_states": 0.31, "work_function_eV": 3.79, "excess_energy_eV_per_atom": 0.801, "excess_energy_per_nominal_surface_J_m2": 1.75}, "RPBE": {"lengths_scaled_by": 1.0122, "ballistic_conductance_along": {"[111]": {"in_quanta_of_2e2_over_h": 2.43, "per_area_of_the_cross_section_per_fOhm_m2": 0.272, "the_bulk's_per_fOhm_m2": 0.535, "over_the_bulk's": 0.508, "quanta_with_the_chemical_potential_shifted_by_eV": {"-0.2": 3.8, "-0.1": 1.66, "+0.1": 1.55, "+0.2": 2.91}, "conductivity_over_the_bulk's_if_all_states_had_one_lifetime": 0.157}}, "density_of_states_at_the_chemical_potential_per_eV_and_atom_of_the_conductor": 0.631, "the_bulk's_density_of_states": 0.328, "work_function_eV": 3.67, "excess_energy_eV_per_atom": 0.669, "excess_energy_per_nominal_surface_J_m2": 1.42}}, "agreement_on_the_conductance_per_area": {"[111]": {"range_across_methods_as_percent_of_their_mean": 15, "it_is": "below the bulk's in every method"}}, "inside_the_wire": {"about": "In r²SCAN. The shares of the conductance along [111] weigh each state by its projections on the atoms' spheres, which favour d orbitals.", "a_bond_joins_atoms_of_the_ideal_cut_within_A": 3.47, "percent_of_the_bulk's_bonds_lost": 31, "mean_change_in_a_bond's_length_percent": -1.3, "widest_distance_across_between_nuclei_A": 8.4, "percent_of_atoms_that_lost_a_bond": 86, "percent_of_the_conductance_on_those": 86}, "structure_in_r²SCAN": {"repeat_A": [[7.0782, 0.0, 0.0]], "currents'_directions": {"[111]": [1.0, 0.0, 0.0]}, "atoms_A": [["Sc", -0.032, 5.36, 8.21], ["Al", 4.681, 4.595, 9.536], ["Al", 2.389, 6.191, 9.509], ["Al", 2.389, 3.82, 8.139], ["Al", 4.684, 4.585, 6.728], ["Al", 4.684, 7.031, 8.14], ["Al", 2.302, 6.263, 6.647], ["Al", 0.02, 5.385, 11.127], ["Al", 0.02, 2.821, 9.647], ["Sc", 2.339, 3.737, 11.021], ["Al", 0.02, 8.017, 9.655], ["Al", 0.02, 2.78, 6.632], ["Sc", 4.769, 7.04, 11.068], ["Sc", 4.769, 2.045, 8.184], ["Al", -0.049, 5.36, 5.316], ["Al", -0.049, 7.866, 6.763], ["Sc", 2.354, 3.794, 5.244], ["Sc", 2.354, 8.712, 8.084], ["Sc", 4.709, 7.01, 5.353], ["Al", 4.741, 4.515, 12.315], ["Al", 4.741, 2.227, 10.994], ["Al", 2.337, 6.256, 12.265], ["Al", 2.337, 1.4, 9.461], ["Al", 2.396, 8.564, 10.901], ["Al", 2.396, 1.428, 6.78], ["Al", -0.021, 2.951, 12.382], ["Al", 4.74, 2.28, 5.361], ["Al", 4.74, 9.367, 9.453]]}, "notes_on_the_results": {"doubts": ["It has moments in r²SCAN, unlike the bulk in these runs. r²SCAN tends to overestimate a metal's moments, so they may be too large or spurious.", "Only r²SCAN's values are of a state with spin, as the other methods' final runs have none, which is part of their spread.", "In r²SCAN two starts ended in different states of the spins, and this is the lowest that we found."]}, "run_times": ["r²SCAN relaxation of a bulk crystal, in VASP (4 atoms): 21 s on 16 vCPUs (AMD EPYC).", "r²SCAN bands of a bulk crystal, in VASP (4 atoms): 249 s on 32 vCPUs (Intel Xeon).", "PBEsol relaxation of a bulk crystal, in VASP, 2 runs (4 atoms): 11 to 19 s each on 16 vCPUs (AMD EPYC).", "PBEsol bands of a bulk crystal, in VASP (4 atoms): 132 s on 32 vCPUs (AMD EPYC).", "RPBE relaxation of a bulk crystal, in VASP, 2 runs (4 atoms): 11 to 17 s each on 16 vCPUs (AMD EPYC).", "RPBE bands of a bulk crystal, in VASP (4 atoms): 50 s on 32 vCPUs (AMD EPYC).", "PBEsol relaxation of a wire, in VASP, 2 runs (28 atoms): 339 to 421 s each on 32 vCPUs (AMD EPYC).", "r²SCAN relaxation of a wire, in VASP (28 atoms): 1,083 s on 32 vCPUs (AMD EPYC).", "r²SCAN single point of a wire, in VASP, 8 runs (28 atoms): 407 to 4,823 s each on 32 vCPUs (AMD EPYC, Intel Xeon).", "r²SCAN bands of a wire, in VASP, 2 runs (28 atoms): 1,787 to 5,061 s each on 32 vCPUs (AMD EPYC, Intel Xeon).", "r²SCAN single point of a bulk crystal, in VASP (4 atoms): 105 s on 16 vCPUs (AMD EPYC).", "PBEsol bands of a wire, in VASP, 2 runs (28 atoms): 1,010 to 1,078 s each on 32 vCPUs (AMD EPYC).", "PBEsol single point of a bulk crystal, in VASP (4 atoms): 43 s on 16 vCPUs (AMD EPYC).", "RPBE bands of a wire, in VASP, 2 runs (28 atoms): 974 to 1,041 s each on 32 vCPUs (AMD EPYC).", "RPBE single point of a bulk crystal, in VASP (4 atoms): 52 s on 16 vCPUs (AMD EPYC).", "r²SCAN relaxation and then bands of a wire, in VASP (28 atoms): 5,009 s on 32 vCPUs (AMD EPYC).", "PBEsol single point of a wire, in VASP (28 atoms): 371 s on 32 vCPUs (AMD EPYC).", "RPBE single point of a wire, in VASP (28 atoms): 322 s on 32 vCPUs (Intel Xeon)."]}